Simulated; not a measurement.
{"formula": "LaInPo2", "space_group": "Amm2", "property": "relaxed structure and formation energy", "method": {"name": "r²SCAN+rVV10", "program": "our DFT code", "known_error": "On compounds with a large volume per atom in our tests, it missed measured formation enthalpies by 0.06 eV per atom and volumes by 1.7% on average."}, "notes": ["A learned potential took the relaxation's first steps, and DFT finished it. No distortion of lower symmetry was looked for, except any that an order of spins or orbitals brings, so the crystal may be unstable against one.", "The values with spin–orbit coupling rest on a further run, with no atom moved. All the others leave it out. In our tests on six compounds, our DFT code and VASP differed by 0.01 eV per atom on average in the coupling's effect on the formation energy.", "The hull is built from a list of measured and predicted phases of these elements, in the same method. Most of those were relaxed by a learned potential and then loosely by DFT, which in a few left the potential's cell as it was.", "Without spin–orbit coupling, which lowers free atoms of Tl, Pb, Bi and Po, the cohesive energy is too high.", "The density takes Po's mass number as 209.", "A label such as Po1 counts that element's sites, in the structure's order.", "Our list of phases has no other structure of this formula, so none was compared.", "Nearly all the compounds of Po from which the hull is built are copies of like elements' compounds, so a missing competing phase is likelier than usual.", "Polonium has no stable isotope, so this crystal is radioactive.", "Its two gaps alone don't show whether spin–orbit coupling has inverted the bands.", "Without spin–orbit coupling, the gap in r²SCAN+rVV10 of a compound of Pb, Bi or Po can be far wider than the real one, as it is in PbTe and Bi₂Te₃.", "With spin–orbit coupling a gap in r²SCAN+rVV10 is usually too narrow, unless the bands are inverted, so it needn't be nearer the real one than the gap without."], "caution": "Some of these results are doubtful; see the notes after them.", "values": {"formation_energy_eV_per_atom": -1.096, "energy_above_hull_meV_per_atom": 0, "cohesive_energy_eV_per_atom": 4.04, "band_gap_eV": 0.29, "gap_is_direct": false, "least_direct_gap_eV": 0.31, "density_g_per_cm3": 8.44, "volume_Å3_per_atom": 33.06, "magnetic_order": "none", "formation_energy_with_spin_orbit_eV_per_atom": -1.009, "band_gap_with_spin_orbit_eV": 0.16, "least_direct_gap_with_spin_orbit_eV": 0.21, "dimensions_of_bonding": 3, "is_polar": true, "nearest_neighbours_Å": {"In–Po": 2.95, "La–In": 3.35}, "neighbours": {"La": "2 In at 3.35 Å and 7 Po (4 at 3.39, 2 at 3.44 and 1 at 3.57 Å)", "In": "5 Po (1 at 2.95 and 4 at 3.28 Å) and 2 La at 3.35 Å", "Po1": "4 In at 3.28 Å and 3 La (2 at 3.44 and 1 at 3.57 Å)", "Po2": "1 In at 2.95 Å and 4 La at 3.39 Å"}, "lowest_mixture_of_other_formulas": [{"formula": "La2Po3", "space_group": "Pnma", "share_of_atoms": 0.625, "formation_energy_eV_per_atom": -1.559, "structure_is_by_analogy": true}, {"formula": "InPo", "space_group": "R3m", "share_of_atoms": 0.25, "formation_energy_eV_per_atom": -0.292, "structure_is_by_analogy": true}, {"formula": "In", "share_of_atoms": 0.125}], "energy_above_that_mixture_meV_per_atom": -49}, "structure": {"cell": {"a": 4.734, "b": 4.53, "c": 12.329}, "sites": [["La", "2a", 0, 0, 0], ["In", "2b", 0.5, 0, 0.192], ["Po", "2a", 0, 0, 0.7101], ["Po", "2b", 0.5, 0, 0.431]], "relaxed_in": "r²SCAN+rVV10", "before_relaxation": {"source": "a guess, made by putting other elements into another crystal's structure, with its cell estimated from like compounds, by learned potentials and a fit to DFT's volumes", "space_group": "Amm2", "cell": {"a": 4.788, "b": 4.526, "c": 12.43}, "sites": [["La", "2a", 0, 0, 0], ["In", "2b", 0.5, 0, 0.1933], ["Po", "2a", 0, 0, 0.7065], ["Po", "2b", 0.5, 0, 0.4304]]}}, "notes_on_the_results": {"notes": ["With a gap as narrow as this crystal's, r²SCAN+rVV10 can put the wrong valley lowest, as it does in Ge.", "The formation energy is relative to double hcp La, fcc In and simple cubic Po.", "The relaxed crystal is itself among the listed phases, one built by analogy with a form of LaInTe₂.", "No moments survive from a start with parallel spins.", "The band gap is indirect, from a point near k = (0.5, 0, 0.67) to the zone-boundary point k = (0, 0.5, 0.5). The least direct gap lies at a point near k = (0.5, 0, 0.48). Here k is in the reciprocal axes of the conventional cell."]}, "run_times": {"relaxation_and_ground_state": ["The learned potential PET-MAD, first guess at the structure, which DFT may not use (4 atoms): 11 s on 4 vCPUs (Intel Xeon).", "Our DFT code, r²SCAN+rVV10 single point, 4 runs (4 atoms): from 19 s (120 k-points) to 46 s (72 k-points, spin-polarised) on 4 vCPUs (Intel Xeon), summing to 2.1 min.", "Our DFT code, r²SCAN+rVV10 relaxation (4 atoms, 144 k-points, 7 steps): 1.7 min on 4 vCPUs (Intel Xeon).", "Our DFT code, r²SCAN+rVV10 single point with band energies, 4 runs (4 atoms, 200 k-points): from 21 s (bands at 7 k-points) to 44 s (bands at 170 k-points) on 4 vCPUs (Intel Xeon), summing to 1.9 min.", "Our DFT code, r²SCAN+rVV10+SOC single point with band energies (4 atoms, 120 k-points, bands at 12 k-points): 80 s on 4 vCPUs (Intel Xeon).", "Our DFT code, r²SCAN+rVV10+SOC single point with band energies (4 atoms, 120 k-points, with a search for the band edges over many further k-points): 3.5 min on 16 vCPUs (Intel Xeon).", "Together these used 86 vCPU-minutes."]}}